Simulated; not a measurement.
{"formula": "BaPdPt", "space_group": "Imma", "property": "Bader charges", "method": {"name": "r²SCAN, with Bader's analysis of the density", "program": "our DFT code", "known_error": "In our tests on over 100 crystals, our DFT code's and VASP's mean charges of an element differed by 0.01 e in the median, and by about 0.3 e at most, in perchlorates, where our DFT code's match a calculation with all the electrons."}, "notes": ["A Bader charge is not an oxidation state: in a salt it's usually smaller, and in an alloy it also counts how the atoms share the space.", "Our own script averages the atoms' charges, and gives any maximum of the density on a bond between two like atoms of a non-metal or metalloid to those atoms.", "Electrons between the atoms, as in an electride, count as an atom's unless the density has a maximum there.", "The values leave out spin–orbit coupling."], "values": {"mean_charges_e": {"Ba": 1.21, "Pd": -0.43, "Pt": -0.78}, "mean_basin_volumes_Å3": {"Ba": 22.3, "Pd": 19.5, "Pt": 22.3}}, "structure": {"cell": {"a": 5.596, "b": 5.702, "c": 8.031}, "sites": [["Ba", "4e", 0, 0.25, 0.6228], ["Pd", "4a", 0, 0, 0], ["Pt", "4c", 0.25, 0.25, 0.25]], "relaxed_in": "r²SCAN", "starting_structure": "a calculated one from the Open Quantum Materials Database"}, "ground_state": {"method": "r²SCAN", "program": "our DFT code", "energy_above_hull_meV_per_atom": 0, "magnetic_order": "none"}, "run_times": {"this_property": ["Our DFT code, r²SCAN single point with Bader charges (6 atoms, 9×9×9 k-mesh): 19 s on 4 vCPUs (AMD EPYC)."]}}